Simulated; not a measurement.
{"formula": "Mg2CdPuO6", "space_group": "R3", "property": "magnetic ground state among collinear orders", "method": {"name": "r²SCAN+U (U = 1 eV on Pu)", "program": "dft", "known_error": "Our tests don't give its error for the magnetic order of a compound of Np or Pu, and it can choose the wrong order, or give one to a crystal that really has none."}, "notes": ["The moments are spins alone, and a site's is that within a sphere whose radius is about 0.4 of its atom's shortest bond.", "A label such as O1 counts that element's sites, in the structure's order.", "The values with spin–orbit coupling rest on a further run, with no atom moved and the spins started along c. All the others leave it out. A small change in an actinide's spin doesn't show that the coupling matters little.", "The moments on plutonium are the spins alone, without the orbital moment, which opposes the spin and is usually as large or larger. The real moments on plutonium, and their order, may be quite different, or they may vanish."], "caution": "Some of these results are doubtful; see the notes after them.", "values": {"magnetic_order": "ferromagnetic", "kind_of_order_is_decided_in_this_method": true, "net_moment_μB_per_formula_unit": 2.0, "magnetisation_T": 0.19, "site_moments_μB": {"Pu": 2.2, "O1": -0.09, "O2": -0.1}, "with_spin_orbit": {"sizes_of_spin_moments_μB": {"Pu": 0.0}, "net_spin_moment_μB_per_formula_unit": 0.0}, "without_it_on_the_same_k_points": {"sizes_of_spin_moments_μB": {"Pu": 2.2}, "net_spin_moment_μB_per_formula_unit": 2.0}, "list_of_orders": [{"order": "parallel spins", "energy_meV_per_magnetic_atom": 0}, {"order": "spins opposed in none of the Pu–Pu pairs at 5.39 Å and half at 5.76 Å", "energy_meV_per_magnetic_atom": 1.0}, {"order": "spins opposed in none of the Pu–Pu pairs at 5.39 Å and all at 5.76 Å", "energy_meV_per_magnetic_atom": 1.9}, {"order": "spins opposed in 2/3 of the Pu–Pu pairs at 5.39 Å and 1/3 at 5.76 Å", "energy_meV_per_magnetic_atom": 2.5}]}, "structure": {"cell": {"a": 5.388, "c": 14.556}, "sites": [["Mg", "3a", 0, 0, 0], ["Mg", "3a", 0, 0, 0.4867], ["Cd", "3a", 0, 0, 0.2079], ["Pu", "3a", 0, 0, 0.6929], ["O", "9b", 0.0162, 0.3502, 0.7598], ["O", "9b", 0.0284, 0.634, 0.2666]], "relaxed_in": "r²SCAN+U (U = 1 eV on Pu)", "starting_structure": "a calculated one from the Alexandria database"}, "ground_state": {"method": "r²SCAN+U", "program": "dft", "energy_above_hull_meV_per_atom": 88}, "notes_on_the_results": {"notes": ["By their coarse meshes of k-points, the list's energies can be several meV off.", "This is the lowest state found from six collinear starts. The list's distances and energies, per Pu, are from rougher runs with fewer k-points, on the structure relaxed from parallel spins. With the full k-points, and relaxed only where that promised a gain, the best other state of short period (spins opposed in none of the pairs at 5.39 Å and all at 5.76 Å) lies 1.9 meV per Pu higher. An order that turns over less often, as with two layers up and two down, or unevenly, as with one spin in four, lies closer to parallel spins, at +1.0 meV per Pu with the full k-points, but isn't counted as the best other state. The list leaves out further states, from +3.1 up.", "The electrons with a U may settle in several states, and this is the lowest that a search found in this cell.", "In a run with spin–orbit coupling, the spin density nearly cancels within each atom and over the cell, but it doesn't vanish. The magnetic orders were compared without the coupling, which can change which is lowest.", "A run with spin–orbit coupling can settle in several states, so it was started both afresh and from the saved density of a run without the coupling. A further start, from very small moments on Pu, ended 1 meV per Pu atom below the lower of those, which had a gap of 1.01 eV. So that further start gives the values with the coupling. The two states lie too close to rank. In the state that is given, Pu's spin density nearly cancels within the atom, so its moment may exist only without the coupling. These starts can't rule out a still lower state. Each run that read the density was on the DFT code, and its time includes a repeat of the run that saved it."]}}